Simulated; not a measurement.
{"formula": "Zn2TeSe", "space_group": "I-42d", "property": "point defect", "of": {"defect": "F on Se's site"}, "method": {"name": "HSE06 supercell at one k-point, with the atoms held where r²SCAN+rVV10 left them after a search in PBEsol, and corrected for its size", "program": "VASP 6.6.1, with our DFT code for the band gap and the permittivities, and pydefect 0.10.1 for the correction", "known_error": "Twenty donors' levels were 0.13 eV from measured ones on average, but the eight deeper than 0.1 eV were 0.3 off and the worst 1.2."}, "notes": ["Charges from +1 to −1 were calculated, in a supercell of 48 atoms whose images lie 11.0 Å apart. There, at one mean-value k-point, away from Γ, VASP relaxed ten defect structures with PBEsol, and then, with r²SCAN+rVV10, the best at each charge that the defect held. A relaxation stops, often at its first step in the second functional, once it is predicted to gain under 4 meV more in the first or 8 meV in the second, and that gain is counted. One that runs out of steps may have up to 50 meV left. The size correction (after Kumagai and Oba) uses a static permittivity of 10.0.", "Only the nearest neighbours are listed, so longer bonds may be left out.", "The remaining notes are on the crystal's structure and ground state.", "The gap in r²SCAN+rVV10 is typically 20 to 30% too narrow, by our tests.", "With spin–orbit coupling a gap in r²SCAN+rVV10 is usually too narrow, so it needn't be nearer the real one than the gap without."], "structure": {"cell": {"a": 5.861, "c": 11.712}, "sites": [["Zn", "8d", 0.274, 0.25, 0.125], ["Te", "4a", 0, 0, 0], ["Se", "4b", 0, 0, 0.5]], "relaxed_in": "r²SCAN+rVV10", "starting_structure": "a calculated one from the Alexandria database"}, "values": {"host_band_gap_eV": 2.28, "stable_charges": [1, -1], "transition_levels": [{"charges": "+1/-1", "above_valence_band_eV": 1.57, "below_conduction_band_eV": 0.71}]}, "ground_state": {"method": "r²SCAN+rVV10", "program": "our DFT code", "energy_above_hull_meV_per_atom": 14, "magnetic_order": "none"}, "notes_on_the_results": {"notes": ["VASP then ran HSE06 on three of the defect's structures and on the perfect cell, with the atoms held. Those are the states that were stable in r²SCAN or might become so, and the hybrid hasn't tested any other charge. The valence-band top is the perfect cell's highest level, moved by r²SCAN's step from its k-point to the true top, and the gap of 2.3 eV is HSE06's by our DFT code. These values leave out spin–orbit coupling, which narrows the ground state's gap by 0.19 eV.", "As the Fermi level rises through the gap, the defect's charge goes from +1 to −1. (+1/−1) lies 1.57 eV above the valence-band top and 0.71 eV below the conduction-band bottom. It takes more than one electron at once (negative U), and there the charge 0 lies 0.42 eV higher.", "Counting from the valence-band top, the study from r²SCAN+rVV10's energies, in the same gap, has (+1/−1) at 1.40 eV.", "At a charge of +1, it has 2 Zn at 1.99 Å, where Se had 4 Zn at 2.46 Å (of which 2 Zn are now 3.49 to 3.55 Å away), and lies 0.7 Å off the site. At a charge of −1, it has 2 Zn at 1.98 Å, where Se had 4 Zn at 2.46 Å (of which 2 Zn are now 2.92 to 3.05 Å away), and lies 1.2 Å off the site, and 2 Zn atoms have moved 0.7 to 0.8 Å towards the defect's site.", "The remaining notes are on the crystal's structure and ground state.", "An estimate puts this formula's other structure higher. It rests on a stored DFT result in our DFT code's r²SCAN, shifted by a fit to the scale of our DFT code's r²SCAN+rVV10. Only the shift depends on a structure that a learned potential relaxed."]}, "run_times": {"this_property": ["Our DFT code, r²SCAN single point, 2 runs (8 atoms): 8 s (75 k-points) and 12 s (200 k-points) on 4 vCPUs (AMD EPYC).", "Our DFT code, r²SCAN single point with band energies, 3 runs (8 atoms): from 9 s (75 k-points, bands at 13 k-points) to 35 s (75 k-points, bands at 49 k-points) on 4 vCPUs, summing to 61 s.", "Our DFT code, HSE06 single point with band energies (8 atoms, 75 k-points, bands at 1 k-point): 37 s on 16 vCPUs (AMD EPYC).", "Our DFT code, r²SCAN DFPT Γ-point phonons, permittivity and Born charges with their ground state (8 atoms, 75 k-points, 7×7×7 k-mesh for the density and further k-points of its own for the field's response): 44 s on 16 vCPUs (AMD EPYC).", "pydefect, finite-size charge corrections, 10 runs: 2 to 3 s each on 4 vCPUs, summing to 22 s.", "Its runs, timed or not, include those on the perfect crystal, and the semilocal search for the defect's structures."]}}